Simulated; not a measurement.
{"formula": "BeSnAs2", "space_group": "I-42d", "property": "point defect", "of": {"defect": "interstitial Sn"}, "method": {"name": "HSE06 supercell at one k-point, with the atoms held where r²SCAN left them after a search in PBEsol, and corrected for its size", "program": "VASP 6.6.1, with our DFT code for the band gap and the permittivities, our DFT code for the step to the valence-band top, and pydefect 0.10.1 for the correction", "known_error": "This sort of defect wasn't checked systematically, but donors' levels deeper than 0.1 eV were 0.3 eV from measured ones on average, and anion vacancies' 0.5 eV. Any check of this hybrid's levels against measurement, here or in the notes, used r²SCAN's step from the supercell's highest filled level to the valence-band top. None was repeated with the hybrid's own step, which is used here. That step is calculated in our DFT code, and is taken to be the same in VASP."}, "notes": ["Charges from +4 to 0 were calculated, in a supercell of 48 atoms whose images lie 10.5 Å apart. There, at one mean-value k-point, away from Γ, VASP relaxed 20 defect structures with PBEsol, and then, with r²SCAN, the best at each charge that the defect held. A relaxation stops, often at its first step in the second functional, once it is predicted to gain under 4 meV more in the first or 8 meV in the second, and that gain is counted. One that runs out of steps may have up to 50 meV left. The size correction (after Kumagai and Oba) uses a static permittivity of 13.2 to 13.3 by axis.", "The remaining notes are on the crystal's structure and ground state.", "With spin–orbit coupling a gap in r²SCAN is usually too narrow, so it needn't be nearer the real one than the gap without."], "caution": "Some of these results are doubtful; see the notes after them.", "values": {"host_band_gap_eV": 1.33, "stable_charges": [3, 2, 0], "further_charges_may_be_stable": true, "transition_levels": [{"charges": "+3/+2", "above_valence_band_eV": 0.27, "below_conduction_band_eV": 1.07}, {"charges": "+2/0", "above_valence_band_eV": 0.45, "below_conduction_band_eV": 0.89}]}, "structure": {"cell": {"a": 5.613, "c": 11.295}, "sites": [["Be", "4a", 0, 0, 0], ["Sn", "4b", 0, 0, 0.5], ["As", "8d", 0.1974, 0.25, 0.125]], "relaxed_in": "r²SCAN", "starting_structure": "a calculated one from the Materials Project"}, "ground_state": {"method": "r²SCAN", "program": "our DFT code", "energy_above_hull_meV_per_atom": 0, "magnetic_order": "none"}, "notes_on_the_results": {"notes": ["VASP then ran HSE06 on five of the defect's structures and on the perfect cell, with the atoms held. Those are the states that were stable in r²SCAN or might become so, and the hybrid hasn't tested any other charge. The valence-band top is the perfect cell's highest level, moved by HSE06's own step from its k-point to the true top, and the gap of 1.3 eV is HSE06's by our DFT code. These values leave out spin–orbit coupling, which narrows the ground state's gap by 0.11 eV. The step from the perfect cell's highest filled level to the valence-band top is 0.62 eV, by two HSE06 runs in our DFT code on r²SCAN's structures: the perfect supercell at its one k-point, and the crystal's own cell on a k-mesh. Having only one k-point shifts that level, usually downwards through the exact exchange, and counting the step from it cancels that error.", "As the Fermi level rises through the gap, the defect's charge goes from +3 to +2, then 0. (+3/+2) lies 0.27 eV above the valence-band top and 1.07 eV below the conduction-band bottom. (+2/0) lies 0.45 eV above the valence-band top and 0.89 eV below the conduction-band bottom. It takes more than one electron at once (negative U), and there the charge +1 lies 0.31 eV higher. No negative state was found to be stable in the gap.", "Counting from the valence-band top, the study from r²SCAN's energies, in the same gap, has (+3/+2) at 0.29 eV; (+2/0) at 0.46 eV.", "At a charge of +2, it has 2 Be at 2.55 Å, 5 As at 2.68 to 2.94 Å and 2 Sn at 2.83 Å. At a charge of +3, with one unpaired electron and 37% of the atoms' spin on one Be, it has 4 As at 2.56 to 2.62 Å and 1 Be at 2.80 Å, and one Be atom has moved 2.9 Å away from it. At a charge of 0, it has 3 As at 2.51 to 3.02 Å, 2 Be at 2.67 to 2.76 Å and 1 Sn at 2.72 Å, and one As atom has moved 1.2 Å away from it.", "No run was made at a negative charge, since the search stops where PBEsol shows no level of the defect's own for more electrons, so such a state isn't ruled out. That near the valence-band top, and at so high a charge, (+3/+2) may not lie in the gap at all, given the error of the correction for the cell's size.", "Each charge's spin was chosen in PBEsol, at a k-point that splits degenerate levels, so a higher one may be the true one. Only its likeliest places were calculated, so a lower one may have been missed. At a charge of +3 it has pushed one Be so far that it may have taken that atom's site, and left that atom as the interstitial. The two may then cost less apart. Only the nearest neighbours are listed, so longer bonds may be left out.", "The remaining notes are on the crystal's structure and ground state.", "At its size, the gap in r²SCAN is typically 20 to 40% too narrow, by our tests, and can be under half the real one."]}, "run_times": {"this_property": ["Our DFT code, r²SCAN single point (8 atoms, 75 k-points): 9 s on 4 vCPUs (Intel Xeon Platinum 8375C).", "Our DFT code, HSE06 single point with band energies, 2 runs (8 atoms, 75 k-points, bands at 1 k-point): 29 s each on 16 vCPUs.", "Our DFT code, r²SCAN single point with band energies (8 atoms, 5×5×5 k-mesh, bands at 4 k-points): 6 s on 4 vCPUs (AMD EPYC).", "Our DFT code, r²SCAN DFPT Γ-point phonons, permittivity and Born charges with their ground state (8 atoms, 147 k-points, 8×8×8 k-mesh for the density and further k-points of its own for the field's response): 5.8 min on 4 vCPUs (Intel Xeon Platinum 8375C).", "pydefect, finite-size charge corrections, 22 runs: 2 to 3 s each on 4 vCPUs (AMD EPYC), summing to 46 s.", "Our DFT code, HSE06 single point of the perfect supercell for the step to the valence-band top (48 atoms, 1 k-point): 18 s on 16 vCPUs (Intel Xeon).", "Our DFT code, HSE06 single point with band edges for the step to the valence-band top (8 atoms, 125 k-points): 18 s on 16 vCPUs (Intel Xeon).", "Its runs, timed or not, include those on the perfect crystal, and the semilocal search for the defect's structures."]}}